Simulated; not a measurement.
{"formula": "ZnGaAlTe2Se2", "space_group": "C2", "property": "refractive index and optical absorption", "method": {"name": "r²SCAN+rVV10 by independent particles, moved to HSE06's gap, without excitons, local fields, phonons or spin–orbit coupling", "program": "dft", "known_error": "In our tests on 54 crystals with direct gaps over 1.2 eV, it missed the refractive index measured below the gap by 3% on average, while Abbe numbers were about a quarter too high, and absorption near the edge was often only half the measured."}, "notes": ["If p, d or f levels of Te form a band edge, spin–orbit coupling mixes them, which can shrink the spread between polarisations.", "The onsets share the error of HSE06's gap. In our tests on 150 semiconductors to which it gave 1 to 4 eV, HSE06 missed the measured gap by 0.3 eV on average, and was up to about 1 eV too narrow in ionic ones.", "The remaining notes are on the crystal's structure and ground state.", "The gap in r²SCAN+rVV10 is typically 20 to 30% too narrow, by our tests.", "With spin–orbit coupling a gap in r²SCAN+rVV10 is usually too narrow, so it needn't be nearer the real one than the gap without."], "caution": "Some of these results are doubtful; see the notes after them.", "structure": {"cell": {"a": 8.072, "b": 11.269, "c": 5.787, "beta": 133.89}, "sites": [["Zn", "2a", 0, 0, 0], ["Ga", "2b", 0, 0.7364, 0.5], ["Al", "2a", 0, 0.5026, 0], ["Te", "4c", 0.2268, 0.3609, 0.4956], ["Se", "4c", 0.2466, 0.6253, 0.0019]], "relaxed_in": "r²SCAN+rVV10", "starting_structure": "a calculated one from the Open Quantum Materials Database"}, "values": {"refractive_index_at_long_wavelengths": 2.69, "electronic_permittivity": 7.22, "refractive_index_at_589_nm": 2.96, "refractive_index_at_589_nm_by_polarisation": {"perpendicular to the ab plane": 2.9, "along b": 2.9, "along a": 3.08}, "birefringence_at_long_wavelengths": 0.082, "birefringence_at_589_nm": 0.178, "abbe_number": null, "onset_of_direct_absorption_at_1_per_μm_eV": 2.55, "onset_above_band_gap_eV": 0.29, "onset_of_direct_absorption_at_10_per_μm_eV": 2.85, "direct_absorption_at_589_nm_per_μm": 0, "efficiency_of_an_ideal_solar_cell_0.5_μm_thick_by_direct_absorption_percent": 12.2}, "ground_state": {"method": "r²SCAN+rVV10", "program": "dft", "energy_above_hull_meV_per_atom": 49, "magnetic_order": "none"}, "notes_on_the_results": {"notes": ["Every transition is moved up by 0.40 eV, which makes the least direct gap 2.26 eV, as in HSE06. That is also its band gap.", "The transition across r²SCAN+rVV10's least direct gap, at Γ, is allowed: its Kane energy 2|p|²/m is 1.47 eV, as a mean over polarisations.", "Some polarisation reaches 1 per μm at 2.35 eV, and at 2.62 eV all of them do, a spread of 0.27 eV. The first polarisation lies at 5° from a and the last nearly perpendicular to the ab plane, 79° apart.", "Up to 9 eV, the mean ε₂, smoothed by 0.1 eV, has a peak of 13 at 5.5 eV.", "The mean index rises by 0.3280 from 656 to 486 nm, for an Abbe number of 6.0, which doesn't count, since the crystal absorbs at or near those wavelengths.", "Sunlight (AM1.5G) offers 9.6 mA/cm² above the band gap of 2.26 eV, of which a film 500 nm thick on a mirror, with no reflection at its front, absorbs 6.8. With only the radiative loss of a perfect absorber with that gap, a film's efficiency would be 12.2%.", "Spin–orbit coupling, which is left out, narrows the least direct gap by 0.16 eV, and may move the onsets by as much. The absorption at 589 nm could then be much stronger."]}, "run_times": {"this_property": ["HSE06 single point with band energies (7 atoms, 48 k-points, bands at 2 k-points): 19 s on 16 vCPUs (AMD EPYC).", "r²SCAN+rVV10 single point with independent-particle optics (7 atoms, 96 k-points, 48-point k-mesh for the optics, 81 bands, k·p interpolation between the k-points): 37 s on 4 vCPUs (AMD EPYC).", "r²SCAN+rVV10 single point with independent-particle optics (7 atoms, 96 k-points, 1 k-point for the optics, 14 empty bands): 37 s on 4 vCPUs (AMD EPYC).", "Together these used 10 vCPU-minutes."]}}